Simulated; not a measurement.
{"material": "amorphous Al₇₈Mg₂₂ oxide", "nominal_atomic_percent": {"Al": 32.64, "Mg": 9.21, "O": 58.16}, "how_its_cells_were_made": "The learned potential PET-MAD-S 1.6 cooled 6 melts of about 98 atoms (starting temperature 3100 to 3600 K) at 68 to 79 K/ps, with its pressure corrected to DFT's, to 45% of their starting temperature, and then to 300 K in a few ps. VASP, in r²SCAN+rVV10 without spin, then relaxed each glass's atoms and volume at 0 K. Springs kept the hot anions from pairing. So fast a quench leaves more disorder than a real glass has, and the composition may really crystallise or unmix.", "cell": "Number 4 of 6. One cell's values scatter about the glass's.", "atoms_in_the_cell": {"Al": 32, "Mg": 9, "O": 57}, "structure": {"method": "A learned potential's quench, last relaxed in r²SCAN+rVV10 by our DFT code.", "cubic_cell_side_angstrom": 10.357, "positions_angstrom": {"Al": [[7.61, 6.85, 4.15], [8.65, 1.19, 9.05], [8.64, 0.48, 6.23], [6.14, 9.41, 5.14], [6.47, 3.86, 3.16], [0.5, 2.4, 2.49], [4.62, 2.74, 5.13], [3.65, 1.7, 9.28], [5.68, 7.32, 7.06], [0.53, 9.67, 2.76], [9.46, 6.12, 6.72], [8.14, 9.31, 0.82], [0.98, 7.09, 10.13], [8.4, 3.04, 0.84], [9.06, 7.14, 1.68], [2.37, 7.15, 7.42], [2.95, 4.87, 9.65], [5.75, 8.9, 2.35], [3.6, 9.54, 7.11], [5.93, 1.01, 0.56], [10.15, 3.35, 5.36], [6.52, 9.87, 8.27], [3.07, 1.15, 1.75], [5.26, 4.29, 7.72], [3.46, 7.13, 1.55], [8.17, 4.31, 8.74], [5.65, 4.06, 0.22], [8.36, 7.68, 9.08], [2.37, 4.79, 5.16], [0.41, 9.5, 8.3], [3.42, 10.22, 4.23], [10.12, 8.29, 5.56]], "Mg": [[3.58, 9.23, 10.09], [2.29, 7.41, 4.41], [8.25, 1.4, 3.68], [0.16, 5.2, 2.7], [2.6, 2.17, 6.67], [7.18, 4.2, 5.84], [3.29, 4.34, 2.52], [4.86, 6.1, 4.72], [0.71, 2.45, 9.67]], "O": [[9.26, 1.89, 5.48], [7.91, 7.53, 0.41], [7.78, 2.93, 2.48], [5.05, 9.7, 3.8], [1.42, 3.56, 6.01], [5.32, 10.32, 9.51], [8.96, 6.23, 3.14], [0.04, 0.7, 8.99], [6.82, 10.12, 1.58], [4.12, 7.84, 7.75], [9.91, 9.64, 6.68], [5.12, 2.47, 9.97], [6.9, 3.71, 7.73], [4.29, 3.18, 6.83], [3.24, 0.8, 7.81], [5.43, 9.85, 6.74], [4.72, 8.28, 1.07], [3.03, 5.47, 0.94], [7.65, 1.63, 0.11], [3.83, 7.01, 3.25], [2.98, 6.22, 5.99], [3.46, 1.45, 4.95], [4.71, 4.93, 9.28], [0.02, 6.2, 0.93], [9.66, 8.89, 1.68], [0.62, 7.05, 6.57], [1.7, 5.54, 3.75], [6.08, 7.66, 5.34], [2.31, 10.21, 2.8], [7.09, 7.98, 2.95], [5.63, 5.62, 6.67], [9.27, 2.98, 8.91], [7.42, 4.34, 0.03], [6.7, 5.3, 4.18], [6.93, 8.08, 8.06], [10.29, 3.53, 3.65], [6.28, 2.79, 4.63], [9.12, 4.57, 6.07], [10.16, 3.01, 1.0], [0.6, 8.53, 4.08], [2.23, 2.62, 2.22], [2.74, 0.71, 0.09], [5.29, 4.21, 1.92], [2.03, 8.88, 8.03], [7.65, 0.8, 7.61], [10.09, 0.87, 2.88], [10.16, 8.05, 9.14], [2.94, 9.12, 5.49], [1.94, 6.12, 8.87], [2.19, 8.03, 0.63], [8.14, 9.69, 9.46], [8.68, 7.27, 5.59], [3.9, 4.2, 4.41], [7.69, 10.2, 4.91], [2.5, 3.2, 9.23], [4.77, 1.21, 1.88], [8.69, 5.99, 8.33]]}}, "density": {"method": "The volume that VASP's r²SCAN+rVV10 gave after the learned potential's quench.", "known_error": "It was 4% from the measured density (root mean square) in 45 oxide glasses and dense films.", "g_per_cm3": 2.98}, "thermal_conductivity": {"method": "Calculated by the harmonic theory of Allen and Feldman, in r²SCAN+rVV10 without spin, by our plane-wave PAW DFT code. That relaxed the cell's atoms again at its volume, to 0.003 eV/Å, and found its force constants by perturbation theory, at 500 eV and Γ. They were interpolated to 4×4×4 wavevectors, with the long-ranged forces of the Born charges. A mode's diffusivity sums its couplings to the others by the heat flux, and we gave that sum's delta function a Gaussian's standard deviation of 1.5 meV, which is four spacings of the lower half of the modes. The modes have Bose–Einstein statistics, and the structure is frozen at every temperature. Anharmonicity, the long free paths of sound waves, any electrons' heat and a film's interfaces are left out.", "known_error": "It usually reads low, and it failed its check on films. For about 55 bulk oxide glasses at room temperature, it gave a median 0.8 of the measured value, and 0.65 to 1.1 for eight in ten. About a quarter of those were measured as diffusivities, which we multiplied by our own heat capacities. For 19 oxide and nitride films the median was 0.8 too, but that range was 0.5 to 1.6, and it predicted the changes between one laboratory's films no better than assuming none. In–Zn and In–Ga–Zn oxides read 0.45 to 0.75, and no oxide of Hf or Zr could be checked. Other temperatures are nearly unchecked, and the cold values can be much lower still, as Si₃N₄'s was at 100 K.", "at_300_k_w_per_m_k": 1.45, "along_x_y_and_z_at_300_k_w_per_m_k": [1.42, 1.49, 1.44], "by_temperature_w_per_m_k": {"100 K": 0.578, "150 K": 0.905, "200 K": 1.15, "250 K": 1.32, "300 K": 1.45, "400 K": 1.62, "500 K": 1.71, "600 K": 1.77}}, "dielectric_response": {"method": "Perturbation theory in r²SCAN+rVV10 by our DFT code, on a shifted 2×2×2 mesh, with the ions' part from the harmonic modes at Γ. One soft mode can dominate that part in a cell.", "known_error": "These weren't themselves checked against measurements. In 356 oxide cells both constants were a median 2% above those of a method in VASP, whose static constant erred by about 25% against measured oxides. That one was 1.6 to 1.8 times too high for five of nine films with much La or Zr, and only 0.4 to 0.6 of the four highest measured constants, those of Nb₂O₅, SrTa₂O₆, LaLuO₃ and a bismuth borate.", "electronic_dielectric_constant": 2.73, "static_dielectric_constant": 8.36, "mean_born_charges_e": {"Al": 2.64, "Mg": 2.02, "O": -1.8}}, "run_times": ["r²SCAN+rVV10 relaxation, perturbation theory with a field and Allen–Feldman sums in our DFT code (98 atoms): 336 s on 16 vCPUs (AMD EPYC)."]}